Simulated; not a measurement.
{"title": "Ligand swap with a co-reactant, on α-cristobalite SiO₂(101) with 4.9 single silanols per nm²: first GeCl₄ binds at O–H and loses Cl as HCl; and in this step Se(SiMe₃)₂ binds to the grafted group, whose Cl leaves with one SiMe₃", "sort": "ligand swap with a co-reactant", "process": "Steps of this sort occur in a co-reactant's half-cycle of atomic layer deposition. These molecules and this surface are one of many combinations that were calculated for comparison, and need not be a working process.", "equation": "O–GeCl₃* + Se(SiMe₃)₂ → O–GeCl₂(Se(SiMe₃))* + SiMe₃Cl", "notation": "A star marks what is bound to the surface. The atoms before a grafted atom count the surface's hydrogens that its ligands have taken, and it may be bonded to more. SiMe₃ is trimethylsilyl.", "surface": "α-cristobalite SiO₂(101) with 4.9 single silanols per nm², carrying the product of O–H* + GeCl₄ → O–GeCl₃* + HCl. Its Ge atom is bonded to one O of the face's own", "molecules": ["GeCl₄, germanium tetrachloride", "Se(SiMe₃)₂, bis(trimethylsilyl)selenium"], "series": [{"series": "on α-cristobalite SiO₂(101) with 4.9 single silanols per nm²: first GeL₄ binds at O–H and loses L as HL; and in this step Se(SiMe₃)₂ binds to the grafted group, whose L leaves with one SiMe₃", "what_changes": "the ligand L", "here": "Cl"}, {"series": "on α-cristobalite SiO₂(101) with 4.9 single silanols per nm²: first GeCl₄ binds at O–H and loses Cl as HCl; and in this step a molecule binds to the grafted group, whose Cl leaves with one SiMe₃", "what_changes": "the molecule", "here": "Se(SiMe₃)₂"}], "method": {"slab": "The slab was cut from the bulk crystal, with two sheets of tetrahedra. Its lowest layers are held at the bulk's places, and their cut bonds are capped with H. Its top was annealed with the learned potential PET-MAD-S 1.6, and r²SCAN+rVV10 then chose among several forms. The cell has r²SCAN+rVV10's own lattice constants. For this record DFT relaxed all but the 40 held atoms of the slab's 115 (GeSi₃₂H₁₅O₆₄Cl₃), in a periodic cell of 12.86 by 12.86 Å at 99° (1.63 nm²) that is 27.5 Å high. Any DFT that went into making the slab beforehand, as for its lattice constants, was done in our DFT code, another plane-wave PAW code.", "dft": "Plane-wave PAW DFT in VASP 6.6.1, with a cutoff of 500 eV, the Γ point alone, Gaussian smearing of 0.01 eV and a dipole correction. Each gas is one molecule in a box, at the same cutoff. The PAW datasets are VASP's C_GW_new, Cl_h, Ge_d, H_GW, O_GW_new, Se_GW and Si, whose projectors are applied in real space on slabs. Structures were converged on r²SCAN+rVV10's own forces, to 0.03 eV/Å unless a doubt says otherwise, by our optimiser, in which a learned potential only chooses the next point. Each energy is then a single point from a fresh start, with its total moment held at a whole number. Where a closed shell on a slab had orbitals that polarise easily, or a narrow gap, a start with opposed moments was tried too, and a triplet if that won, if the gap was narrow or, in r²SCAN+rVV10, if one atom had filled and empty levels close together. A molecule with a small gap was tried at other total moments. Other methods began from r²SCAN+rVV10's moments, and on a slab kept an open shell's total. The lowest state is given, and that search can miss a lower one. The values in HSE06-D3(BJ), rev-vdW-DF2 and RPBE are such single points on r²SCAN+rVV10's structures, and not those methods' own minima or saddles. RPBE has no dispersion term, so can put a state that dispersion binds, as it does a large adsorbed molecule, far too high. Short launches in RPBE start each run, seed its spins, and print the charges of r²SCAN+rVV10's orbitals, which they then hold still. Their energies and forces, of which VASP can warn, aren't used.", "search": "Paths were searched with the potential PET-MAD (PET-MAD-S 1.6, learned from r²SCAN without spin), with D3(BJ) added. From 3 choices of reacting atoms it relaxed 224 poses with the bonds half made, tried to climb from 32 of them to saddles, and drove the bonds from 20 other starts, and found 37 paths, repeats included. A second learned potential made 192 further searches for saddles and relaxed 200 poses of the adsorbed gas. The path that is given began as the second potential's proposal. 10 of the lowest paths were then tried in DFT. The record gives one that runs downhill from the gas if there is one, and otherwise the lowest, preferring those without side reactions. Each saddle has a negative curvature in DFT, and was followed down on both sides. A lower path, or another reaction altogether, may exist. Any barrier between the gas and the path's start wasn't searched for in DFT.", "clusters": "A value “on a cluster” is the slab's in HSE06-D3(BJ), plus the named method's less HSE06-D3(BJ)'s on C6H19Cl3GeOSeSi2, which is cut from each structure around the reacting atoms, with H on its 1 cut bonds. A gas is its own cluster. Those runs are PySCF's, all-electron and scalar-relativistic (X2C), with density fitting and no counterpoise correction. The functionals are in x2c-TZVPPall with added diffuse functions, and the VV10 and rVV10 terms are evaluated on densities that were converged without them. Whatever the cluster leaves out, such as most of a molecule's binding by dispersion, stays the hybrid's. As a test of the cut, the change from r²SCAN+rVV10 to HSE06-D3(BJ) in the barrier differs by 0.02 eV between cluster and slab, or 2% of that value. In six other cases, ωB97M-V's values on a cluster lay a mean 0.07 eV (6%) from its values on the whole slab in our DFT code, mostly binding more, and 0.19 eV (25%) for one adsorption.", "zero_point_terms": "They are harmonic, from the vibrations of 20 atoms at and around the reacting bonds, with all the others held. Each is for r²SCAN+rVV10's own states, and needn't suit a method whose value is between others. None is given for a value whose free molecule isn't wholly among those atoms. DFT's are from central differences of 0.03 Å, which soften the turning of an X–H, so that a free H₂'s or HF's reads up to about 200i cm⁻¹. "}, "known_errors": ["This sort of step hasn't been checked against measurements. Where 17 of our saddles' energies from the gas were set against experiments, mostly for small molecules on silicon and metals, r²SCAN+rVV10 was off by 0.38 eV on average (70% of their mean size), and too low in 16. On the same structures the error was 0.30 eV (55%) in rev-vdW-DF2, 0.28 eV (51%) in RPBE. These checks, and any counts of repeated searches, are from calculations in our DFT code, another code. On our DFT code's structures for 81 cases, VASP's barriers and energies differed from that code's by a mean 0.016 eV in r²SCAN+rVV10 (1.4% of their mean size), by 0.009 eV or less in HSE06-D3(BJ) and RPBE (under 1%), and by 0.031 eV in rev-vdW-DF2 (3%). In the 38 quickest of 64 cases that were repeated whole, r²SCAN+rVV10's values differed by a median 0.013 eV (1%). But three of those searches ended with another path or site, and had values up to fourfold, or 1.5 eV, apart.", "In 97 random steps of this kind, searched with one potential, a second search with twice the tries found a path more than 0.1 eV lower, or one with no barrier, in 16, where barriers averaged 0.9 eV. Three slower ones hadn't ended, and neither search can find a mechanism that wasn't among its routes.", "In our DFT code, a finer k-mesh moved barriers and reaction energies by under 0.01 eV on average (under 1%), and by 0.17 eV at most.", "Energies are electronic ones, extrapolated to no smearing, with no zero-point, thermal or entropy terms and no spin–orbit coupling. They hold for this slab and coverage, and the slab's size wasn't varied for this case."], "reacting_bonds": {"site_and_mechanism": "through a ring of four atoms", "bonds_to_form": ["Ge112–Se116", "Si118–Cl114"], "bonds_to_break": ["Se116–Si118"], "bonds_free_to_break_or_stay": ["Ge112–Cl114"]}, "outcome": "Two saddles were found on the path.", "values": [{"quantity": "barrier", "definition": "The energy of saddle 2 less that of the adsorbed complex. It's the path's largest rise from a minimum to a later saddle. The path itself starts 0.25 eV above the latter, and no barrier between those two was calculated.", "eV": {"r²SCAN+rVV10": 0.87, "HSE06-D3(BJ)": 0.92, "rev-vdW-DF2": 0.75, "RPBE": 1.09, "ωB97M-V on a cluster": 0.96}, "agreement": "The slab's 3 methods with dispersion span 0.17 eV, or 20% of r²SCAN+rVV10's value.", "zero_point_term_to_add_eV": {"r²SCAN+rVV10": -0.02}}, {"quantity": "saddle's energy from the gas", "definition": "The energy of saddle 2 less that of the reactants apart. It's negative where the saddle lies below the gas's level.", "eV": {"r²SCAN+rVV10": 0.24, "HSE06-D3(BJ)": 0.21, "rev-vdW-DF2": 0.17, "RPBE": 1.61, "ωB97M-V on a cluster": 0.27}, "agreement": "The slab's 3 methods with dispersion agree on the sign, and span 0.07 eV, or 29% of r²SCAN+rVV10's value. RPBE, without dispersion, has the same sign as r²SCAN+rVV10."}, {"quantity": "reverse barrier", "definition": "The energy of saddle 2 less that of the path's end. It's the largest such rise on the way back from the path's end.", "eV": {"r²SCAN+rVV10": 1.53, "HSE06-D3(BJ)": 1.59, "rev-vdW-DF2": 1.4, "RPBE": 1.59, "ωB97M-V on a cluster": 1.64}, "agreement": "The slab's 3 methods with dispersion span 0.19 eV, or 12% of r²SCAN+rVV10's value.", "zero_point_term_to_add_eV": {"r²SCAN+rVV10": 0.0}}, {"quantity": "largest rise", "definition": "Each method's own largest rise from one state to a later one, between the reactants and the products, among the states that it calculated. In r²SCAN+rVV10 it's from the adsorbed complex to saddle 2.", "eV": {"r²SCAN+rVV10": 0.87, "HSE06-D3(BJ)": 0.92, "rev-vdW-DF2": 0.75, "RPBE": 1.61, "ωB97M-V on a cluster": 0.96}, "agreement": "The slab's 3 methods with dispersion span 0.17 eV, or 20% of r²SCAN+rVV10's value.", "zero_point_term_to_add_eV": {"r²SCAN+rVV10": -0.02}}, {"quantity": "adsorption energy", "definition": "The energy of the adsorbed complex less that of the reactants apart. It's negative where the gas binds, before it reacts. Only places near the reacting sites were searched.", "eV": {"r²SCAN+rVV10": -0.63, "HSE06-D3(BJ)": -0.71, "rev-vdW-DF2": -0.57, "RPBE": 0.52, "ωB97M-V on a cluster": -0.69}, "agreement": "The slab's 3 methods with dispersion agree on the sign, and span 0.14 eV, or 22% of r²SCAN+rVV10's value. RPBE, without dispersion, has the opposite sign to r²SCAN+rVV10."}, {"quantity": "reaction energy", "definition": "The energy of the products apart less that of the reactants apart. It's negative where the step releases energy. The surface after was relaxed from this path's end, and may not be in its lowest form.", "eV": {"r²SCAN+rVV10": -0.79, "HSE06-D3(BJ)": -0.83, "rev-vdW-DF2": -0.79, "RPBE": -0.47, "ωB97M-V on a cluster": -0.84}, "agreement": "The slab's 3 methods with dispersion agree on the sign, and span 0.04 eV, or 5% of r²SCAN+rVV10's value. RPBE, without dispersion, has the same sign as r²SCAN+rVV10."}, {"quantity": "reaction energy to the lowest product found", "definition": "The same equation's energy, to the lowest product of a separate search over sites and conformers, which a learned potential proposed and DFT relaxed. No path to that product was calculated. This case's series take this value. Its route or site, before it relaxed: through a ring of four atoms. In it Ge112 is bonded to O98, Cl115, Cl114 and Se116; Se116 is bonded to Ge112 and Si131. It's the lower of the two in r²SCAN+rVV10, but in RPBE the product of the plain reaction energy lies lower.", "eV": {"r²SCAN+rVV10": -0.92, "HSE06-D3(BJ)": -0.96, "rev-vdW-DF2": -0.9, "RPBE": -0.39}, "agreement": "The slab's 3 methods with dispersion agree on the sign, and span 0.06 eV, or 7% of r²SCAN+rVV10's value. RPBE, without dispersion, has the same sign as r²SCAN+rVV10."}, {"quantity": "reaction energy before anything leaves", "definition": "The energy of the path's end less that of the reactants apart.", "eV": {"r²SCAN+rVV10": -1.29, "HSE06-D3(BJ)": -1.39, "rev-vdW-DF2": -1.23, "RPBE": 0.01, "ωB97M-V on a cluster": -1.37}, "agreement": "The slab's 3 methods with dispersion agree on the sign, and span 0.16 eV, or 12% of r²SCAN+rVV10's value."}, {"quantity": "desorption energy of what leaves", "definition": "The energy of the products apart less that of the path's end. It includes the surface's relaxation afterwards, and no barrier to it was searched for.", "eV": {"r²SCAN+rVV10": 0.5, "HSE06-D3(BJ)": 0.55, "rev-vdW-DF2": 0.43, "RPBE": -0.48, "ωB97M-V on a cluster": 0.53}, "agreement": "The slab's 3 methods with dispersion agree on the sign, and span 0.12 eV, or 24% of r²SCAN+rVV10's value. RPBE, without dispersion, has the opposite sign to r²SCAN+rVV10.", "zero_point_term_to_add_eV": {"r²SCAN+rVV10": -0.01}}], "rate_constants": {"about": "log₁₀ of rates in s⁻¹ over one saddle at one site, by harmonic transition-state theory. Each takes its method's energies, and r²SCAN+rVV10's quantum vibrations of the atoms that the zero-point terms cover, with those under 50 cm⁻¹ raised to that. The spread is that of the methods with dispersion. It isn't the whole error, since tunnelling, other paths, anharmonic motion and the other atoms' entropy are left out. None is given where a barrier is too low for the theory, or from a molecule that the method binds by under 3kT. They haven't been checked against measurements, and aren't rates of growth or etching.", "tables": [{"of": "From the adsorbed complex over saddle 2. The molecule can desorb instead, so this doesn't rank gases by how readily they react.", "rates": [{"celsius": 100, "log10_per_second": {"r²SCAN+rVV10": 0.9, "HSE06-D3(BJ)": 0.2, "rev-vdW-DF2": 2.5, "RPBE": null, "ωB97M-V on a cluster": -0.4}, "spread_in_decades": 2.9}, {"celsius": 200, "log10_per_second": {"r²SCAN+rVV10": 3.3, "HSE06-D3(BJ)": 2.8, "rev-vdW-DF2": 4.6, "RPBE": null, "ωB97M-V on a cluster": 2.4}, "spread_in_decades": 2.2}, {"celsius": 300, "log10_per_second": {"r²SCAN+rVV10": 4.9, "HSE06-D3(BJ)": 4.5, "rev-vdW-DF2": 6.0, "RPBE": null, "ωB97M-V on a cluster": 4.1}, "spread_in_decades": 1.9}, {"celsius": 400, "log10_per_second": {"r²SCAN+rVV10": 6.1, "HSE06-D3(BJ)": 5.7, "rev-vdW-DF2": 7.0, "RPBE": null, "ωB97M-V on a cluster": 5.4}, "spread_in_decades": 1.6}]}, {"of": "Backwards from the path's end over saddle 2. The molecule can desorb instead, so this doesn't rank gases by how readily they react.", "rates": [{"celsius": 100, "log10_per_second": {"r²SCAN+rVV10": -9.2, "HSE06-D3(BJ)": -10.0, "rev-vdW-DF2": -7.4, "RPBE": null, "ωB97M-V on a cluster": -10.7}, "spread_in_decades": 3.3}, {"celsius": 200, "log10_per_second": {"r²SCAN+rVV10": -4.8, "HSE06-D3(BJ)": -5.5, "rev-vdW-DF2": -3.4, "RPBE": null, "ωB97M-V on a cluster": -6.0}, "spread_in_decades": 2.6}, {"celsius": 300, "log10_per_second": {"r²SCAN+rVV10": -2.0, "HSE06-D3(BJ)": -2.5, "rev-vdW-DF2": -0.8, "RPBE": null, "ωB97M-V on a cluster": -2.9}, "spread_in_decades": 2.1}, {"celsius": 400, "log10_per_second": {"r²SCAN+rVV10": 0.0, "HSE06-D3(BJ)": -0.5, "rev-vdW-DF2": 1.0, "RPBE": null, "ωB97M-V on a cluster": -0.8}, "spread_in_decades": 1.8}]}]}, "notes": ["HSE06-D3(BJ)'s exact exchange is on VASP's coarser grid (PRECFOCK = Fast). "], "states": {"about": "All of these are r²SCAN+rVV10's, unless a key names another method. An atom's number is its place in the cell, and a bonded neighbour is any atom within about 1.3 times the sum of the covalent radii, which at a saddle can be a mere contact. Energies count from the surface before the step, with any arriving gas far away. An imaginary wavenumber is from DFT's curvature along a direction that the optimiser's model gave, so its size is roughly a lower limit. A slab's gap and edges are those of the whole thin slab at its k-points, surface states and underside included, so they aren't the material's own. Where a molecule has no bound empty level, its LUMO is a state of its box. The dipole is the whole cell's, and is positive where its positive end is on top. Bader's charges are from VASP's smooth valence density, in basins that critic2 found, and in tests lay up to 0.23 e from those of our DFT code (about 6% of Si's, and 10% of H's). ", "in_order": [{"state": "the surface before the step", "is": "a minimum", "lengths_Å": {"Ge112–Cl114": 2.12}, "bonded_neighbours_Å": {"Ge112": "O98 1.74, Cl113 2.11, Cl115 2.11, Cl114 2.12", "Cl114": "Ge112 2.12"}, "bader_charges_e": {"Ge112": 2.09, "Cl114": -0.49}, "gap_eV": {"r²SCAN+rVV10": 5.13, "HSE06-D3(BJ)": 6.45}, "band_edges_from_the_vacuum_eV": {"r²SCAN+rVV10": {"highest_filled": -8.19, "lowest_empty": -3.06}, "HSE06-D3(BJ)": {"highest_filled": -9.11, "lowest_empty": -2.66}}, "dipole_e_Å": -0.07}, {"state": "the arriving gas", "is": "a molecule of Si₂C₆H₁₈Se", "lengths_Å": {"Se116–Si118": 2.29}, "bonded_neighbours_Å": {"Se116": "Si131 2.29, Si118 2.29", "Si118": "C120 1.87, C119 1.87, C117 1.87, Se116 2.29"}, "bader_charges_e": {"Se116": -1.24, "Si118": 2.66}, "homo_lumo_gap_eV": {"r²SCAN+rVV10": 5.25, "HSE06-D3(BJ)": 5.39}}, {"state": "the adsorbed complex", "is": "a minimum off the path, the lowest that was found with the gas whole, which may lie at another site", "energy_eV": -0.63, "lengths_Å": {"Se116–Si118": 2.29, "H123–O86": 2.42, "H122–Cl113": 2.8}, "bonded_neighbours_Å": {"O86": "Si82 1.62, Si62 1.62", "Cl113": "Ge112 2.11", "Se116": "Si118 2.29, Si131 2.30", "Si118": "C117 1.86, C119 1.87, C120 1.87, Se116 2.29", "H122": "C117 1.09", "H123": "C117 1.09"}, "bader_charges_e": {"O86": -1.62, "Cl113": -0.48, "Se116": -1.24, "Si118": 2.66, "H122": 0.04, "H123": -0.02, "sum over the atoms from the gas": 0.02}, "gap_eV": {"r²SCAN+rVV10": 2.44, "HSE06-D3(BJ)": 3.32}, "dipole_e_Å": -0.28}, {"state": "the path's start", "is": "a minimum", "energy_eV": -0.37, "lengths_Å": {"Ge112–Se116": 3.9, "Si118–Cl114": 4.6, "Se116–Si118": 2.29, "Ge112–Cl114": 2.12}}, {"state": "saddle 1", "is": "a saddle", "energy_eV": 0.03, "lengths_Å": {"Ge112–Se116": 2.77, "Si118–Cl114": 3.95, "Se116–Si118": 2.34, "Ge112–Cl114": 2.23}, "angles_deg": {"Si118–Se116–Ge112": 116, "Cl114–Ge112–Se116": 85, "Se116–Si118–Cl114": 59, "Ge112–Cl114–Si118": 84}, "bonded_neighbours_Å": {"Ge112": "O98 1.79, Cl115 2.15, Cl113 2.18, Cl114 2.23, Se116 2.77", "Cl114": "Ge112 2.23", "Se116": "Si118 2.34, Si131 2.36, Ge112 2.77", "Si118": "C117 1.86, C120 1.86, C119 1.87, Se116 2.34"}, "bader_charges_e": {"Ge112": 1.96, "Cl114": -0.55, "Se116": -1.05, "Si118": 2.64}, "gap_eV": {"r²SCAN+rVV10": 3.07, "HSE06-D3(BJ)": 3.83}, "dipole_e_Å": 1.06}, {"state": "intermediate 1", "is": "a minimum", "energy_eV": -0.11, "lengths_Å": {"Ge112–Se116": 2.54, "Si118–Cl114": 3.39, "Se116–Si118": 2.37, "Ge112–Cl114": 2.37}}, {"state": "saddle 2", "is": "a saddle", "energy_eV": 0.24, "lengths_Å": {"Ge112–Se116": 2.36, "Si118–Cl114": 2.51, "Se116–Si118": 2.62, "Ge112–Cl114": 3.29}, "angles_deg": {"Si118–Se116–Ge112": 116, "Cl114–Ge112–Se116": 69, "Se116–Si118–Cl114": 80, "Ge112–Cl114–Si118": 92}, "bonded_neighbours_Å": {"Ge112": "O98 1.74, Cl115 2.13, Cl113 2.14, Se116 2.36", "Cl114": "Si118 2.51", "Se116": "Ge112 2.36, Si131 2.40, Si118 2.62", "Si118": "C120 1.86, C117 1.87, C119 1.90, Cl114 2.51, Se116 2.62"}, "bader_charges_e": {"Ge112": 1.85, "Cl114": -0.73, "Se116": -0.78, "Si118": 2.6}, "gap_eV": {"r²SCAN+rVV10": 3.66, "HSE06-D3(BJ)": 4.51}, "dipole_e_Å": 0.73}, {"state": "the path's end", "is": "a minimum", "energy_eV": -1.29, "lengths_Å": {"Ge112–Se116": 2.29, "Si118–Cl114": 2.1, "Se116–Si118": 5.1, "Ge112–Cl114": 5.59}, "bonded_neighbours_Å": {"Ge112": "O98 1.75, Cl113 2.14, Cl115 2.15, Se116 2.29", "Cl114": "Si118 2.10", "Se116": "Ge112 2.29, Si131 2.36", "Si118": "C117 1.85, C119 1.86, C120 1.86, Cl114 2.10"}, "bader_charges_e": {"Ge112": 1.81, "Cl114": -0.77, "Se116": -0.79, "Si118": 2.78}, "gap_eV": {"r²SCAN+rVV10": 3.92, "HSE06-D3(BJ)": 4.77}, "dipole_e_Å": 0.5}, {"state": "the surface after the step", "is": "a minimum", "lengths_Å": {"Ge112–Se116": 2.3}, "bonded_neighbours_Å": {"Ge112": "O98 1.76, Cl113 2.14, Cl115 2.15, Se116 2.30", "Se116": "Ge112 2.30, Si131 2.35"}, "bader_charges_e": {"Ge112": 1.79, "Se116": -0.77}, "gap_eV": {"r²SCAN+rVV10": 3.94, "HSE06-D3(BJ)": 4.79}, "band_edges_from_the_vacuum_eV": {"r²SCAN+rVV10": {"highest_filled": -6.55, "lowest_empty": -2.61}, "HSE06-D3(BJ)": {"highest_filled": -7.04, "lowest_empty": -2.25}}, "dipole_e_Å": 0.27}, {"state": "the leaving gas", "is": "a molecule of SiC₃H₉Cl", "lengths_Å": {"Si118–Cl114": 2.08}, "bonded_neighbours_Å": {"Cl114": "Si118 2.08", "Si118": "C119 1.86, C117 1.86, C120 1.86, Cl114 2.08"}, "bader_charges_e": {"Cl114": -0.79, "Si118": 2.82}, "homo_lumo_gap_eV": {"r²SCAN+rVV10": 7.07, "HSE06-D3(BJ)": 7.36}}]}, "structures": {"about": "Positions in Å of the reacting groups and the atoms that hold them, with the vacuum along +z. The slab is periodic in its plane, so two bonded atoms may be printed a cell apart. The minima and saddles are r²SCAN+rVV10's.", "the path's start": "O98 1.23 11.26 13.81; Ge112 1.12 10.44 15.36; Cl113 -0.56 9.17 15.33; Cl114 2.93 9.37 15.59; Cl115 0.93 12.01 16.76; Se116 0.95 8.42 18.68; C117 3.79 10.27 19.27; Si118 2.33 9.51 20.15; C119 2.92 8.37 21.52; C120 1.25 10.85 20.87; H121 4.41 9.53 18.78; H122 3.45 10.98 18.51; H123 4.41 10.82 19.99; H124 3.48 8.94 22.26; H125 3.57 7.58 21.14; H126 2.07 7.90 22.02; H127 0.40 10.43 21.41; H128 0.86 11.50 20.08; H129 1.82 11.47 21.56; C130 1.75 5.22 19.55; Si131 2.11 6.48 18.22; C132 1.42 5.89 16.59; C133 3.96 6.73 18.08; H134 0.68 5.04 19.62; H135 2.10 5.56 20.53; H136 2.25 4.27 19.32; H137 0.33 5.81 16.63; H138 1.67 6.57 15.76; H139 1.83 4.90 16.35; H140 4.41 7.05 19.01; H141 4.41 5.77 17.81; H142 4.22 7.45 17.30", "saddle 1": "O98 1.13 11.26 13.84; Ge112 0.68 10.77 15.50; Cl113 -0.42 8.98 14.92; Cl114 2.59 11.69 16.23; Cl115 -0.80 12.19 16.14; Se116 0.76 9.33 17.86; C117 2.66 11.79 19.61; Si118 1.28 10.55 19.78; C119 1.70 9.29 21.09; C120 -0.32 11.41 20.16; H121 3.58 11.35 19.21; H122 2.38 12.62 18.97; H123 2.88 12.18 20.61; H124 1.76 9.79 22.06; H125 2.67 8.82 20.90; H126 0.95 8.50 21.15; H127 -1.14 10.70 20.30; H128 -0.61 12.09 19.34; H129 -0.22 12.01 21.07; C130 2.32 6.45 18.60; Si131 2.63 7.92 17.50; C132 2.56 7.43 15.72; C133 4.23 8.77 17.91; H134 1.38 5.96 18.35; H135 2.31 6.70 19.66; H136 3.13 5.72 18.44; H137 1.61 6.94 15.46; H138 2.71 8.27 15.04; H139 3.37 6.72 15.53; H140 4.32 9.01 18.97; H141 5.04 8.09 17.65; H142 4.36 9.68 17.33", "saddle 2": "O98 1.32 11.10 13.96; Ge112 0.55 10.76 15.49; Cl113 -0.67 9.02 15.24; Cl114 2.77 13.16 15.92; Cl115 -0.79 12.36 15.96; Se116 1.82 10.39 17.45; C117 5.03 12.83 17.84; Si118 3.26 12.41 18.27; C119 3.48 11.28 19.78; C120 2.08 13.74 18.85; H121 5.41 12.20 17.03; H122 5.09 13.86 17.47; H123 5.67 12.70 18.71; H124 4.00 11.89 20.53; H125 4.12 10.41 19.58; H126 2.54 10.93 20.22; H127 1.05 13.48 18.58; H128 2.31 14.69 18.37; H129 2.14 13.84 19.94; C130 3.15 7.54 18.52; Si131 3.29 8.56 16.97; C132 2.59 7.69 15.50; C133 4.99 9.25 16.74; H134 2.12 7.18 18.67; H135 3.45 8.09 19.42; H136 3.80 6.67 18.42; H137 1.58 7.31 15.68; H138 2.57 8.35 14.63; H139 3.25 6.86 15.25; H140 5.34 9.80 17.62; H141 5.67 8.41 16.58; H142 5.05 9.90 15.86", "the path's end": "O98 1.23 11.26 13.82; Ge112 0.66 10.95 15.45; Cl113 -0.54 9.17 15.41; Cl114 4.49 15.01 15.18; Cl115 -0.71 12.53 15.96; Se116 2.43 11.10 16.91; C117 7.57 14.28 15.72; Si118 6.00 14.73 16.61; C119 5.45 13.34 17.72; C120 6.15 16.35 17.50; H121 7.47 13.33 15.20; H122 7.86 15.04 14.99; H123 8.39 14.19 16.45; H124 6.19 13.17 18.51; H125 5.35 12.42 17.14; H126 4.49 13.56 18.19; H127 5.22 16.61 18.01; H128 6.38 17.15 16.79; H129 6.95 16.32 18.25; C130 2.72 8.21 18.63; Si131 3.28 8.90 16.99; C132 2.68 7.86 15.58; C133 5.11 9.21 16.96; H134 1.63 8.12 18.67; H135 3.04 8.84 19.47; H136 3.15 7.21 18.77; H137 1.66 7.51 15.72; H138 2.75 8.40 14.63; H139 3.34 6.99 15.50; H140 5.44 9.82 17.81; H141 5.65 8.25 17.02; H142 5.41 9.71 16.03"}, "run_times": ["search for the lowest product with the learned potential PET-MAD and D3(BJ), 2 runs (117 to 142 atoms): 513 to 592 s each on 16 vCPUs (AMD EPYC).", "first guesses at the step's saddles with the learned potential PET-MAD and D3(BJ), 2 runs (117 to 142 atoms): 442 to 618 s each on 16 vCPUs (AMD EPYC).", "relaxations with a learned potential, and not DFT, 3 runs (115 to 142 atoms): 34 to 51 s each on one shared H100.", "checks of the proposed structures with the learned potential PET-MAD and D3(BJ), 3 runs (117 to 142 atoms): 40 to 1,220 s each on 8 vCPUs (AMD EPYC).", "search for the step's paths with the learned potential PET-MAD and D3(BJ) (142 atoms): 10,011 s on 16 vCPUs (AMD EPYC).", "searches for saddles and their ends with a learned potential, and not DFT, 3 runs (142 atoms): 37 to 211 s each on one shared H100.", "single points of a molecule or a capped cluster in HSE06-D3(BJ), ωB97M-V, r²SCAN+rVV10, in a triple-zeta basis, in PySCF, 3 runs (6 to 27 atoms): 36 to 262 s each on 8 vCPUs (AMD EPYC, Intel Xeon).", "single points of a molecule or a capped cluster in HSE06-D3(BJ), ωB97M-V, r²SCAN+rVV10, in a triple-zeta basis, in PySCF, 5 runs (19 to 33 atoms): 128 to 403 s each on 16 vCPUs (AMD EPYC, Intel Xeon)."]}